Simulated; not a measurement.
{"series": "GaN with 2 X on cation sites and 2 Si on cation sites, in a cell of 48 formula units, stress-free", "what_changes": "the element X", "about": "These values are gathered from the members' own records, and the series may have further members that aren't given here. A pair of members is compared in the methods that have both. The methods disagree on it if two put it in opposite orders, each by more than any stated margin, and it's otherwise too close to tell if one is within that margin. Signs are counted likewise. A percentage is null where the mean size is within the margin. Agreement between methods doesn't show that they're right.", "quantities": [{"quantity": "the rock salt phase's energy over the wurtzite phase's, in meV per formula unit", "methods_and_checks": ["DFT, from structures that the learned potential PET-MAD proposed. Each semilocal functional has its own relaxations, and any other method is a single point on those of r²SCAN+rVV10. Rock salt's cations are always quasi-random. The nearest checks against measurements follow, for r²SCAN+rVV10. The dopant's share past which rock salt is lower than wurtzite, against where it first appears in films: 33% off on 4 values (mark 25%). This missed our marks. It's 49% against 35 to 40% in AlScN, 37% against 58% in ZnMgO, and 19% against 30% in AlCrN."], "members": [{"member": "Mg", "r²SCAN+rVV10": 842.1, "r²SCAN": 896.2, "PBEsol": 802.2, "LDA": 819.0, "HSE06": 900.8}, {"member": "Ca", "r²SCAN+rVV10": 820.9, "r²SCAN": 875.1, "PBEsol": 777.9, "LDA": 793.1, "HSE06": 883.6}, {"member": "Zn", "r²SCAN+rVV10": 881.9, "r²SCAN": 936.3, "PBEsol": 843.5, "LDA": 863.2, "HSE06": 940.1}, {"member": "Be", "r²SCAN+rVV10": 900.3, "r²SCAN": 951.0, "PBEsol": 857.0, "LDA": 876.6, "HSE06": 953.6}, {"member": "Sr", "note": "Its own record lists a doubt. In PBEsol, the rock salt phase distorted past our own limit of 0.40 Å rms.", "r²SCAN+rVV10": 847.8, "r²SCAN": 900.1, "LDA": 816.4, "HSE06": 909.0}], "agreement": {"margin": 2.0, "all methods": {"on_each_member's_sign": {"agree": 5, "disagree": 0}, "on_each_pair's_order": {"agree": 9, "disagree": 1}}, "r²SCAN against r²SCAN+rVV10": {"on_each_member's_sign": {"agree": 5, "disagree": 0}, "on_each_pair's_order": {"agree": 10, "disagree": 0}, "mean_difference": 53.1, "mean_absolute_difference_as_percent_of_the_mean_size": 6.2, "mean_absolute_difference_in_changes_between_members_as_percent_of_their_mean_size": 4.7}, "LDA against r²SCAN+rVV10": {"on_each_member's_sign": {"agree": 5, "disagree": 0}, "on_each_pair's_order": {"agree": 9, "disagree": 1}, "mean_difference": -24.9, "mean_absolute_difference_as_percent_of_the_mean_size": 2.9, "mean_absolute_difference_in_changes_between_members_as_percent_of_their_mean_size": 15.2}, "HSE06 against r²SCAN+rVV10": {"on_each_member's_sign": {"agree": 5, "disagree": 0}, "on_each_pair's_order": {"agree": 10, "disagree": 0}, "mean_difference": 58.8, "mean_absolute_difference_as_percent_of_the_mean_size": 6.9, "mean_absolute_difference_in_changes_between_members_as_percent_of_their_mean_size": 11.0}, "PBEsol against r²SCAN+rVV10": {"on_each_member's_sign": {"agree": 4, "disagree": 0}, "on_each_pair's_order": {"agree": 6, "disagree": 0}, "mean_difference": -41.1, "mean_absolute_difference_as_percent_of_the_mean_size": 4.8, "mean_absolute_difference_in_changes_between_members_as_percent_of_their_mean_size": 6.4}}}, {"quantity": "the wurtzite phase's gap, in eV", "methods_and_checks": ["DFT, from structures that the learned potential PET-MAD proposed. Each semilocal functional has its own relaxations, and any other method is a single point on those of r²SCAN+rVV10. The gap counts a defect's level. The nearest checks against measurements follow. The HSE06 gap, against AlScN, AlBN, AlYN and ZnMgO films: 12% off on 13 values (mark 10%); the changes are 39% off; 7 of 8 go the right way. This missed our marks."], "members": [{"member": "Mg", "r²SCAN+rVV10": 2.4, "r²SCAN": 2.4, "PBEsol": 1.91, "LDA": 2.15, "HSE06": 3.3}, {"member": "Ca", "r²SCAN+rVV10": 2.29, "r²SCAN": 2.29, "PBEsol": 1.82, "LDA": 2.05, "HSE06": 3.22}, {"member": "Zn", "r²SCAN+rVV10": 2.22, "r²SCAN": 2.22, "PBEsol": 1.75, "LDA": 1.98, "HSE06": 3.15}, {"member": "Be", "r²SCAN+rVV10": 2.46, "r²SCAN": 2.46, "PBEsol": 1.98, "LDA": 2.21, "HSE06": 3.36}, {"member": "Sr", "r²SCAN+rVV10": 2.01, "r²SCAN": 2.01, "PBEsol": 1.54, "LDA": 1.76, "HSE06": 2.96}], "agreement": {"margin": 0.03, "all methods": {"on_each_member's_sign": {"agree": 5, "disagree": 0}, "on_each_pair's_order": {"agree": 10, "disagree": 0}}, "r²SCAN against r²SCAN+rVV10": {"on_each_member's_sign": {"agree": 5, "disagree": 0}, "on_each_pair's_order": {"agree": 10, "disagree": 0}, "mean_difference": 0.0, "mean_absolute_difference_as_percent_of_the_mean_size": 0.0, "mean_absolute_difference_in_changes_between_members_as_percent_of_their_mean_size": 0.0}, "PBEsol against r²SCAN+rVV10": {"on_each_member's_sign": {"agree": 5, "disagree": 0}, "on_each_pair's_order": {"agree": 10, "disagree": 0}, "mean_difference": -0.476, "mean_absolute_difference_as_percent_of_the_mean_size": 20.9, "mean_absolute_difference_in_changes_between_members_as_percent_of_their_mean_size": 4.6}, "LDA against r²SCAN+rVV10": {"on_each_member's_sign": {"agree": 5, "disagree": 0}, "on_each_pair's_order": {"agree": 10, "disagree": 0}, "mean_difference": -0.246, "mean_absolute_difference_as_percent_of_the_mean_size": 10.8, "mean_absolute_difference_in_changes_between_members_as_percent_of_their_mean_size": 2.8}, "HSE06 against r²SCAN+rVV10": {"on_each_member's_sign": {"agree": 5, "disagree": 0}, "on_each_pair's_order": {"agree": 10, "disagree": 0}, "mean_difference": 0.922, "mean_absolute_difference_as_percent_of_the_mean_size": 40.5, "mean_absolute_difference_in_changes_between_members_as_percent_of_their_mean_size": 12.0}}}, {"quantity": "the barrier to uniform reversal by the layered hexagonal structure, in meV per formula unit", "methods_and_checks": ["DFT, from structures that the learned potential PET-MAD proposed. Each semilocal functional has its own relaxations, and any other method is a single point on those of r²SCAN+rVV10. A barrier is its top over the starting state, so it leaves out the larger climb from any lower structure on the way. Barriers have no measured values. The nearest checks against measurements follow, for r²SCAN+rVV10. The steepest slope of a uniform reversal's energy against its polarisation, in stress-free cells, against alloy films' coercive fields: 4.0 times as large on 9 values (mark 50%). This missed our marks. In clamped AlScN it's 6 times. Films switch by nuclei and moving walls. That slope's relative changes, against those of coercive fields: the changes are 39% off; 12 of 14 go the right way. This met our marks."], "members": [{"member": "Mg", "r²SCAN+rVV10": 475.2, "r²SCAN": 481.7, "PBEsol": 450.0, "LDA": 466.7, "HSE06": 476.5}, {"member": "Ca", "r²SCAN+rVV10": 471.7, "r²SCAN": 478.7, "PBEsol": 443.9, "LDA": 459.4, "HSE06": 474.8}, {"member": "Zn", "r²SCAN+rVV10": 486.5, "r²SCAN": 492.1, "PBEsol": 460.6, "LDA": 478.7, "HSE06": 486.6}, {"member": "Be", "r²SCAN+rVV10": 484.6, "r²SCAN": 488.8, "PBEsol": 459.7, "LDA": 477.8, "HSE06": 483.3}, {"member": "Sr", "r²SCAN+rVV10": 489.5, "r²SCAN": 495.4, "PBEsol": 458.5, "LDA": 475.7, "HSE06": 491.3}], "agreement": {"margin": 2.0, "all methods": {"on_each_member's_sign": {"agree": 5, "disagree": 0}, "on_each_pair's_order": {"agree": 6, "disagree": 2, "too_close_to_tell": 2}}, "r²SCAN against r²SCAN+rVV10": {"on_each_member's_sign": {"agree": 5, "disagree": 0}, "on_each_pair's_order": {"agree": 9, "disagree": 0, "too_close_to_tell": 1}, "mean_difference": 5.84, "mean_absolute_difference_as_percent_of_the_mean_size": 1.2, "mean_absolute_difference_in_changes_between_members_as_percent_of_their_mean_size": 13.9}, "PBEsol against r²SCAN+rVV10": {"on_each_member's_sign": {"agree": 5, "disagree": 0}, "on_each_pair's_order": {"agree": 7, "disagree": 1, "too_close_to_tell": 2}, "mean_difference": -27.0, "mean_absolute_difference_as_percent_of_the_mean_size": 5.6, "mean_absolute_difference_in_changes_between_members_as_percent_of_their_mean_size": 31.6}, "LDA against r²SCAN+rVV10": {"on_each_member's_sign": {"agree": 5, "disagree": 0}, "on_each_pair's_order": {"agree": 7, "disagree": 2, "too_close_to_tell": 1}, "mean_difference": -9.84, "mean_absolute_difference_as_percent_of_the_mean_size": 2.0, "mean_absolute_difference_in_changes_between_members_as_percent_of_their_mean_size": 39.4}, "HSE06 against r²SCAN+rVV10": {"on_each_member's_sign": {"agree": 5, "disagree": 0}, "on_each_pair's_order": {"agree": 8, "disagree": 0, "too_close_to_tell": 2}, "mean_difference": 1.0, "mean_absolute_difference_as_percent_of_the_mean_size": 0.3, "mean_absolute_difference_in_changes_between_members_as_percent_of_their_mean_size": 22.4}}}, {"quantity": "the barrier on the lowest free path found, in meV per formula unit", "methods_and_checks": ["DFT, from structures that the learned potential PET-MAD proposed. Each semilocal functional has its own relaxations, and any other method is a single point on those of r²SCAN+rVV10. A barrier is its top over the starting state, so it leaves out the larger climb from any lower structure on the way. On a free path the rows of atoms needn't reverse in step, so its barrier depends on the cell's size. The main method is r²SCAN+rVV10. The other methods have only the saddle that is highest in the main one. Barriers have no measured values. The nearest checks against measurements follow, for r²SCAN+rVV10. The steepest slope of a uniform reversal's energy against its polarisation, in stress-free cells, against alloy films' coercive fields: 4.0 times as large on 9 values (mark 50%). This missed our marks. In clamped AlScN it's 6 times. Films switch by nuclei and moving walls. That slope's relative changes, against those of coercive fields: the changes are 39% off; 12 of 14 go the right way. This met our marks."], "members": [{"member": "Mg", "r²SCAN+rVV10": 119.2, "r²SCAN": 113.2, "PBEsol": 112.0, "LDA": 119.7, "HSE06": 109.9}, {"member": "Ca", "r²SCAN+rVV10": 112.6, "r²SCAN": 106.5, "PBEsol": 103.7, "LDA": 111.0, "HSE06": 103.0}, {"member": "Zn", "r²SCAN+rVV10": 120.9, "r²SCAN": 114.7, "PBEsol": 113.4, "LDA": 121.2, "HSE06": 111.2}, {"member": "Be", "r²SCAN+rVV10": 117.8, "r²SCAN": 111.7, "PBEsol": 111.0, "LDA": 118.7, "HSE06": 108.2}, {"member": "Sr", "r²SCAN+rVV10": 111.3, "r²SCAN": 105.0, "PBEsol": 104.0, "LDA": 111.6, "HSE06": 101.4}], "agreement": {"margin": 2.0, "all methods": {"on_each_member's_sign": {"agree": 5, "disagree": 0}, "on_each_pair's_order": {"agree": 7, "disagree": 0, "too_close_to_tell": 3}}, "r²SCAN against r²SCAN+rVV10": {"on_each_member's_sign": {"agree": 5, "disagree": 0}, "on_each_pair's_order": {"agree": 7, "disagree": 0, "too_close_to_tell": 3}, "mean_difference": -6.14, "mean_absolute_difference_as_percent_of_the_mean_size": 5.3, "mean_absolute_difference_in_changes_between_members_as_percent_of_their_mean_size": 2.7}, "PBEsol against r²SCAN+rVV10": {"on_each_member's_sign": {"agree": 5, "disagree": 0}, "on_each_pair's_order": {"agree": 7, "disagree": 0, "too_close_to_tell": 3}, "mean_difference": -7.54, "mean_absolute_difference_as_percent_of_the_mean_size": 6.5, "mean_absolute_difference_in_changes_between_members_as_percent_of_their_mean_size": 17.4}, "LDA against r²SCAN+rVV10": {"on_each_member's_sign": {"agree": 5, "disagree": 0}, "on_each_pair's_order": {"agree": 7, "disagree": 0, "too_close_to_tell": 3}, "mean_difference": 0.08, "mean_absolute_difference_as_percent_of_the_mean_size": 0.6, "mean_absolute_difference_in_changes_between_members_as_percent_of_their_mean_size": 20.2}, "HSE06 against r²SCAN+rVV10": {"on_each_member's_sign": {"agree": 5, "disagree": 0}, "on_each_pair's_order": {"agree": 7, "disagree": 0, "too_close_to_tell": 3}, "mean_difference": -9.62, "mean_absolute_difference_as_percent_of_the_mean_size": 8.3, "mean_absolute_difference_in_changes_between_members_as_percent_of_their_mean_size": 5.0}}}, {"quantity": "the polarisation that reverses by the layered hexagonal structure, in μC/cm²", "methods_and_checks": ["DFT, from structures that the learned potential PET-MAD proposed. Each semilocal functional has its own relaxations, and any other method is a single point on those of r²SCAN+rVV10. The nearest checks against measurements follow, for r²SCAN+rVV10. The polarisation, against the remanent one of AlScN, AlBN, AlYN, AlGdN, GaScN and ZnMgO films: 7% off on 15 values (mark 10%); the changes are 37% off; 6 of 6 go the right way. This met our marks."], "members": [{"member": "Mg", "r²SCAN+rVV10": 134.5, "r²SCAN": 133.9, "PBEsol": 134.1, "LDA": 136.9}, {"member": "Ca", "r²SCAN+rVV10": 133.1, "r²SCAN": 132.5, "PBEsol": 132.7, "LDA": 135.5}, {"member": "Zn", "r²SCAN+rVV10": 135.0, "r²SCAN": 134.3, "PBEsol": 134.6, "LDA": 137.4}, {"member": "Be", "r²SCAN+rVV10": 136.1, "r²SCAN": 135.4, "PBEsol": 135.7, "LDA": 138.5}, {"member": "Sr", "r²SCAN+rVV10": 132.6, "r²SCAN": 131.9, "PBEsol": 132.1, "LDA": 134.9}], "agreement": {"margin": 0.3, "all methods": {"on_each_member's_sign": {"agree": 5, "disagree": 0}, "on_each_pair's_order": {"agree": 10, "disagree": 0}}, "r²SCAN against r²SCAN+rVV10": {"on_each_member's_sign": {"agree": 5, "disagree": 0}, "on_each_pair's_order": {"agree": 10, "disagree": 0}, "mean_difference": -0.66, "mean_absolute_difference_as_percent_of_the_mean_size": 0.5, "mean_absolute_difference_in_changes_between_members_as_percent_of_their_mean_size": 3.4}, "PBEsol against r²SCAN+rVV10": {"on_each_member's_sign": {"agree": 5, "disagree": 0}, "on_each_pair's_order": {"agree": 10, "disagree": 0}, "mean_difference": -0.42, "mean_absolute_difference_as_percent_of_the_mean_size": 0.3, "mean_absolute_difference_in_changes_between_members_as_percent_of_their_mean_size": 2.2}, "LDA against r²SCAN+rVV10": {"on_each_member's_sign": {"agree": 5, "disagree": 0}, "on_each_pair's_order": {"agree": 10, "disagree": 0}, "mean_difference": 2.38, "mean_absolute_difference_as_percent_of_the_mean_size": 1.8, "mean_absolute_difference_in_changes_between_members_as_percent_of_their_mean_size": 2.2}}}]}